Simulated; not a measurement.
{"formula": "Gd2SiAt2", "space_group": "P-3m1", "property": "relaxed structure and formation energy", "method": {"name": "r²SCAN+rVV10", "program": "our DFT code", "known_error": "On layered crystals in our tests, it missed measured formation enthalpies by 0.08 eV per atom and volumes by 1.9% on average."}, "notes": ["DFT took every step of the relaxation. No distortion of lower symmetry was looked for, except any that an order of spins or orbitals brings, so the crystal may be unstable against one.", "The values with spin–orbit coupling rest on a further run, with no atom moved and the spins started along c. All the others leave it out. In our tests on six compounds, our DFT code and VASP differed by 0.01 eV per atom on average in the coupling's effect on the formation energy.", "The hull is built from a list of measured and predicted phases of these elements, in the same method. Most of those were relaxed by a learned potential and then loosely by DFT, which in a few left the potential's cell as it was.", "Our list of phases has no other structure of this formula, so none was compared.", "Nearly all the compounds of At from which the hull is built are copies of like elements' compounds, so a missing competing phase is likelier than usual.", "Spin–orbit coupling, left out unless a result names it, is strong in At. In our r²SCAN tests it raised four astatides' formation energies by 0.2 eV per At atom, lowered KAtF₄'s by as much, and narrowed the astatides' gaps by up to 0.9 eV.", "Astatine has no stable isotope, so this crystal is radioactive.", "Its gap is called direct or indirect in the zone of the magnetic cell, which is twice as large as the crystal's primitive cell and folds its bands.", "With spin–orbit coupling a gap in r²SCAN+rVV10 is usually too narrow, so it needn't be nearer the real one than the gap without.", "r²SCAN+rVV10 can choose the wrong magnetic order, or give one to a crystal that really has none."], "caution": "Some of these results are doubtful; see the notes after them.", "structure": {"cell": {"a": 4.275, "c": 10.904}, "sites": [["Gd", "2d", "1/3", "2/3", 0.1434], ["Si", "1a", 0, 0, 0], ["At", "2d", "1/3", "2/3", 0.6614]], "relaxed_in": "r²SCAN+rVV10", "before_relaxation": {"source": "a guess, made by putting other elements into another crystal's structure, with its cell estimated from like compounds, by learned potentials and a fit to DFT's volumes", "space_group": "P-3m1", "cell": {"a": 4.278, "c": 11.374}, "sites": [["Gd", "2d", "1/3", "2/3", 0.1405], ["Si", "1a", 0, 0, 0], ["At", "2d", "1/3", "2/3", 0.679]]}}, "values": {"formation_energy_eV_per_atom": -1.138, "energy_above_hull_meV_per_atom": 0, "band_gap_eV": 0.24, "gap_is_direct": true, "least_direct_gap_eV": 0.24, "density_g_per_cm3": 7.34, "volume_Å3_per_atom": 34.52, "magnetic_order": "antiferromagnetic", "kind_of_order_is_decided_in_this_method": true, "net_moment_μB_per_formula_unit": 0.0, "formation_energy_with_spin_orbit_eV_per_atom": -1.059, "band_gap_with_spin_orbit_eV": 0.0, "dimensions_of_bonding": 2, "is_polar": false, "nearest_neighbours_Å": {"Gd–Si": 2.92, "Gd–At": 3.26}, "neighbours": {"Gd": "3 Si at 2.92 Å and 3 At at 3.26 Å", "Si": "6 Gd at 2.92 Å [octahedron, angles 86 to 94°]", "At": "3 Gd at 3.26 Å"}, "shortest_distances_of_other_pairs_Å": {"Gd–Gd": 3.98}, "lowest_mixture_of_other_formulas": [{"formula": "Gd4SiAt6", "space_group": "Pbam", "share_of_atoms": 0.733, "formation_energy_eV_per_atom": -1.208, "structure_is_by_analogy": true}, {"formula": "GdSi", "space_group": "Cmcm", "share_of_atoms": 0.267, "formation_energy_eV_per_atom": -0.877, "structure_is_by_analogy": true}], "energy_above_that_mixture_meV_per_atom": -18}, "notes_on_the_results": {"notes": ["The strongest bonds, judged by their lengths, form layers, and the shortest contact between those is At–At at 4.30 Å.", "The formation energy is relative to ferromagnetic hcp Gd, diamond Si and solid At₂ (a calculated form, as the solid has never been made).", "The GdSi in the mixture lies 13 meV per atom below a measured form, which is in space group Pnma (COD 9007791).", "The relaxed crystal is itself among the listed phases, one built by analogy with a form of Gd₂SiI₂.", "With spin–orbit coupling any gap is at most 0.01 eV.", "In r²SCAN+rVV10, a gap as narrow as this crystal's is often half the real one, or less."]}, "run_times": {"relaxation_and_ground_state": ["Our DFT code, r²SCAN+rVV10 single point, 4 runs (5 atoms, spin-polarised): from 43 s (243 k-points, light settings) to 78 s (54 k-points) on 4 vCPUs (Intel Xeon), summing to 4.2 min.", "Our DFT code, r²SCAN+rVV10 single point, 7 runs (10 atoms, 128 k-points, spin-polarised, light settings): 16 to 56 s each on 16 vCPUs, summing to 4.5 min.", "Our DFT code, r²SCAN+rVV10 relaxation, 4 runs (spin-polarised): from 72 s (5 atoms, 243 k-points, 6 steps) to 3.7 min (5 atoms, 144 k-points, 20 steps) on 16 vCPUs, summing to 9.7 min.", "Our DFT code, r²SCAN+rVV10 single point with band energies, 3 runs (10 atoms, spin-polarised): from 44 s (36 k-points, bands at 10 k-points) to 3.1 min (288 k-points, bands at 16 k-points) on 16 vCPUs, summing to 5.1 min.", "Our DFT code, r²SCAN+rVV10+SOC single point with band energies (10 atoms, 36 k-points, bands at 10 k-points): 2.5 min on 16 vCPUs (AMD EPYC).", "Together these used 6.1 vCPU-hours."]}}